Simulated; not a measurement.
{"series": "Guests making the same hops into vacancies of amorphous TaB₂, in which only the guest changes", "guest": "Sb", "host": "amorphous TaB₂", "what": "One Sb atom on a site of Ta, hopping into a vacancy of that site's element beside it. A real glass needn't diffuse by vacancies, which can close up, above all when it's warm.", "method": "Plane-wave PAW DFT in our DFT code, in neutral cells at the host's own lattice, with a Gaussian smearing of 0.1 eV and no vibrational terms. r²SCAN relaxed the atoms to about 0.025 eV/Å, and ran climbing-image elastic bands to 0.06, at the one k-point (¼, ¼, ¼) and without the program's default test that a top has only one unstable direction. Its energies are single points with a search for lower electronic states, on a shifted 2×2×2 mesh, with a smooth cutoff centred on 510 eV, and are extrapolated to no smearing. PBEsol and RPBE have the same structures, scaled to the host's volume in that functional, with no relaxation or search of their own, so a very low barrier can come out negative. They start from r²SCAN's state, or for a foreign guest from V to Ni afresh, with a moment on it.", "search": "The learned potential PET-MAD-S 1.6 tried 24 random vacancies, each with up to three of its nearest like atoms. 24 stayed open at both ends of a hop with a barrier, and each took its easiest such hop. r²SCAN ran 12 of them for the host's own atom, and these are among those that it confirmed. So they aren't a fair sample of all its sites, and probably favour that atom over a guest. A guest starts from that atom's band. The potential also relaxed three bowed paths for it, and r²SCAN ran the lowest that went another way, if that was about as low. Other neighbours' hops, and the vacancy's way back round the guest, weren't tried.", "definitions": "The substitution energy is that of exchanging a host atom for the guest, with both elements as reservoirs. It and the binding count from any lower state to which the host relaxed once its atom was put back (host_settled_by_eV). A vacancy's formation energy is against its own element too. The binding is positive where the guest makes the vacancy cheaper to form. The barrier is the path's top over its start. The activation over the host's own atom is the guest's barrier, less that atom's on the same hop and less the binding. An element's reference is its crystal, relaxed in each functional: rhombohedral Sb; body-centred cubic Ta. A rate is (kT/h) exp(−barrier/kT), with that prefactor assumed, for a guest that is already at the start. It ignores the hop back, and so is no rate of diffusion. Neighbours lie within 0.45 Å of the sum of the two covalent radii. Charges and volumes are Bader's, and are null where the program warned of unstable basins at or beside the guest, and for Be, whose charges proved erratic. Moments are Hirshfeld's, and in a host that is otherwise no magnet a small one on the cell alone may be an artefact. atoms_near lists those within 3.6 Å of the guest, by their x, y and z from it in Å. band is at the one k-point, and gives each image's distance of the guest from its start in Å, and its energy in eV. Of the other bands, an unfinished one was usually stopped as too high, so its top is no saddle, and one to no well ends under 0.05 eV below its top. band's_warnings are the program's own codes. estimated_change_at_a_relaxed_volume_eV comes from the pressures and the bulk modulus, and isn't included in any value.", "lab_check": "This sort of host hasn't been checked. In metallic glasses, changes between guests in the main method's mean activation over the host's own atom missed those in measured activation energies of diffusion by 105% of their size.", "known_errors": "Sites differ, and one guest's barriers in one host scatter by a median 60% of their mean. A missed path leaves a barrier too high. Twice as many bowed paths from another seed moved 48 barriers by a mean of 0.000 eV (0.0% of their mean size). Going from the one k-point to the mesh moved 1309 barriers of voids and vacancies by a mean of 0.05 eV (5% of their mean size), and a 3×3×3 mesh then moved 16 voids' barriers by a mean of 0.02 eV (1% of their mean size). VASP's r²SCAN, on the same structures, differed from 23 barriers by a mean of 0.005 eV (0.5% of their mean size). The test of a top's order left 13 voids' barriers unchanged, 12 of them in metallic glasses. Three more, in trial cells of nitrides, gave no comparison, as the repeat found a lower start. No larger cell was tried.", "the_host": {"cells": "3 periodic cells with no surface, chosen from four or five for a low energy and no strong Bragg peak, though so small a cell can be partly ordered or demixed. Learned potentials quenched them from the melt (NEP89, under 1 GPa, at about 40 K/ps). The learned PET-MAD-S 1.6 annealed each briefly and kept whichever of 520 or more local disturbances, swaps of unlike atoms among them, lowered it, and r²SCAN relaxed it to about zero stress. Such a glass can still settle further, and a deposited film can be more porous, less pure or crystalline.", "atoms_in_a_cell": {"B": 80, "Ta": 40}, "in_r²SCAN_without_spin": {"density_g_cm3": 11.28, "one_cell's_rough_bulk_modulus_GPa": 250, "states_at_the_Fermi_level_per_eV_and_atom": 0.24, "mean_Bader_charges_e": {"B": -0.72, "Ta": 1.44}}}, "over_the_hops": {"on_Ta_sites": {"substitution_energy_eV": {"count": 4, "mean": {"r²SCAN": 5.49, "PBEsol": 5.1, "RPBE": 5.08}, "r²SCAN's_range": [4.83, 5.98], "r²SCAN's_standard_error": 0.26, "methods'_agreement_beyond_0.05_eV": {"on_each_member's_sign": {"agree": 4, "disagree": 0}, "on_each_pair's_order": {"agree": 6, "disagree": 0}}}, "binding_to_the_vacancy_eV": {"count": 3, "mean": {"r²SCAN": 0.63, "PBEsol": 0.59, "RPBE": 0.54}, "r²SCAN's_range": [0.37, 0.86], "r²SCAN's_standard_error": 0.14, "methods'_agreement_beyond_0.05_eV": {"on_each_member's_sign": {"agree": 3, "disagree": 0}, "on_each_pair's_order": {"agree": 3, "disagree": 0}}}, "barrier_eV": {"count": 3, "mean": {"r²SCAN": 0.86, "PBEsol": 0.83, "RPBE": 0.82}, "r²SCAN's_range": [0.5, 1.56], "r²SCAN's_standard_error": 0.35, "methods'_agreement_beyond_0.05_eV": {"on_each_member's_sign": {"agree": 3, "disagree": 0}, "on_each_pair's_order": {"agree": 2, "disagree": 0, "too_close_to_tell": 1}}}, "activation_over_the_host's_own_atom_eV": {"count": 2, "mean": {"r²SCAN": -2.03, "PBEsol": -2.18, "RPBE": -1.94}, "r²SCAN's_range": [-2.56, -1.5], "r²SCAN's_standard_error": 0.53, "methods'_agreement_beyond_0.05_eV": {"on_each_member's_sign": {"agree": 2, "disagree": 0}, "on_each_pair's_order": {"agree": 1, "disagree": 0}}}}}, "hops": [{"hop": 1, "cell": 1, "between_sites_of": "Ta", "no_barrier": "From both sites the guest relaxed to within 1 Å of one place, so it makes no hop between them.", "substitution_energy_eV": {"r²SCAN": 4.83, "PBEsol": 4.49, "RPBE": 4.43}, "binding_to_the_vacancy_eV": {"r²SCAN": 0.37, "PBEsol": 0.24, "RPBE": 0.27}, "barrier_of_the_host's_own_atom_eV": {"r²SCAN": 1.9, "PBEsol": 2.16, "RPBE": 1.85}, "vacancy's_formation_energy_with_no_guest_eV": {"r²SCAN": 2.58, "PBEsol": 2.84, "RPBE": 2.42}, "in_r²SCAN": {"with_no_vacancy": {"distance_from_the_site_Å": 0.3, "neighbours": {"B": {"count": 4, "shortest_Å": 2.47, "mean_Å": 2.61}, "Ta": {"count": 7, "shortest_Å": 2.79, "mean_Å": 3.01}}, "charge_e": 0.33, "volume_Å³": 17.6, "moment_μB": 0.0}, "at_the_start": {"neighbours": {"B": {"count": 5, "shortest_Å": 2.38, "mean_Å": 2.51}, "Ta": {"count": 4, "shortest_Å": 2.86, "mean_Å": 2.95}}, "charge_e": 0.4, "volume_Å³": 19.6, "moment_μB": 0.0, "atoms_near": "B -0.68 -2.25 0.34; B -1.12 2.14 0.24; B 0.32 -1.80 1.69; B -1.97 -1.51 -0.75; B 0.62 2.51 0.56; B 2.06 1.84 -0.06; B 2.02 -1.50 1.32; Ta 1.14 0.33 2.61; Ta 0.25 2.28 -1.75; Ta -2.09 0.50 -1.94; B -2.74 1.30 0.30; B 2.64 -1.59 -0.25; Ta -0.23 -2.13 -2.31; B 0.99 0.52 -3.16; B 1.98 -2.06 -1.78; B -2.39 -2.30 0.68; B -0.42 -1.39 3.20"}}}, {"hop": 2, "cell": 1, "between_sites_of": "Ta", "barrier_eV": {"r²SCAN": 1.56, "PBEsol": 1.53, "RPBE": 1.55}, "end_over_start_eV": {"r²SCAN": -0.31, "PBEsol": -0.32, "RPBE": -0.25}, "substitution_energy_eV": {"r²SCAN": 5.98, "PBEsol": 5.57, "RPBE": 5.54}, "binding_to_the_vacancy_eV": {"r²SCAN": 0.66, "PBEsol": 0.64, "RPBE": 0.61}, "activation_over_the_host's_own_atom_eV": {"r²SCAN": -1.5, "PBEsol": -1.59, "RPBE": -1.38}, "barrier_of_the_host's_own_atom_eV": {"r²SCAN": 2.4, "PBEsol": 2.49, "RPBE": 2.32}, "vacancy's_formation_energy_with_no_guest_eV": {"r²SCAN": 2.21, "PBEsol": 2.64, "RPBE": 2.1}, "log10_of_the_hop's_rate_per_s": {"100 °C": {"r²SCAN": -8.1, "PBEsol": -7.8, "RPBE": -8.1, "spread": 0.3}, "400 °C": {"r²SCAN": 1.5, "PBEsol": 1.7, "RPBE": 1.5, "spread": 0.2}}, "in_r²SCAN": {"with_no_vacancy": {"distance_from_the_site_Å": 0.4, "neighbours": {"B": {"count": 7, "shortest_Å": 2.28, "mean_Å": 2.51}, "Ta": {"count": 6, "shortest_Å": 2.93, "mean_Å": 3.05}}, "charge_e": 0.61, "volume_Å³": 15.9, "moment_μB": 0.0}, "at_the_start": {"neighbours": {"B": {"count": 7, "shortest_Å": 2.28, "mean_Å": 2.47}, "Ta": {"count": 5, "shortest_Å": 2.82, "mean_Å": 3.14}}, "charge_e": 0.75, "volume_Å³": 16.2, "moment_μB": 0.0, "atoms_near": "B -2.22 0.38 0.30; B 1.43 1.86 0.60; B 0.57 2.24 -0.77; B 0.20 -2.24 -0.99; B 1.81 -1.45 -0.99; B 1.29 1.00 2.00; B -1.91 -0.85 1.52; B 0.66 -0.44 2.58; B 1.25 1.34 -2.08; B -0.50 -1.72 2.15; Ta -1.43 1.66 -1.78; B 2.48 0.07 -1.68; Ta 0.52 -0.73 -2.91; Ta -2.01 -1.62 -1.72; B -1.10 -0.37 2.94; Ta 1.52 -2.43 1.41; B 2.83 1.03 1.13; B -2.47 2.02 0.46; Ta -1.54 -3.12 0.66"}, "at_the_top": {"neighbours": {"B": {"count": 6, "shortest_Å": 2.13, "mean_Å": 2.32}, "Ta": {"count": 3, "shortest_Å": 2.78, "mean_Å": 3.14}}, "charge_e": 0.78, "volume_Å³": 17.4, "moment_μB": 0.0, "atoms_near": "B -2.00 -0.60 -0.43; B 1.70 0.20 1.34; B 0.94 1.51 -1.36; B 1.97 1.14 -0.08; B 1.02 -1.29 1.92; B -1.64 -1.73 0.92; B -0.80 -1.21 2.32; Ta -1.08 0.88 -2.41; B -2.65 0.97 -0.35; B -0.18 -2.53 1.49; B 1.55 0.52 -2.63; B 1.44 2.75 -0.39; Ta 0.23 0.64 3.12; B 3.24 0.26 0.53; B 0.45 -2.91 -1.47; B 2.04 -2.21 -1.51; Ta -2.67 0.17 2.18; B -1.34 2.16 2.35; B -2.20 2.47 -1.25"}, "moving_most_across_the_top": "the guest", "at_the_end": {"neighbours": {"B": {"count": 5, "shortest_Å": 2.25, "mean_Å": 2.48}, "Ta": {"count": 5, "shortest_Å": 2.83, "mean_Å": 2.98}}, "charge_e": 0.49, "volume_Å³": 17.3, "moment_μB": 0.0}, "jump_Å": 2.49, "neighbours_left_behind": 9, "other_atoms_that_moved_over_1_Å": ["B 1.4"], "band": [[0.0, 0.0], [0.1, 0.14], [0.5, 0.7], [1.0, 1.45], [1.6, 0.81], [2.1, 0.29], [2.4, -0.01], [2.5, -0.29]], "moved_with_spin": false, "rise_in_the_cell's_pressure_from_start_to_top_GPa": 0.2, "estimated_change_at_a_relaxed_volume_eV": {"barrier": 0.0}}}, {"hop": 3, "cell": 2, "between_sites_of": "Ta", "barrier_eV": {"r²SCAN": 0.5, "PBEsol": 0.39, "RPBE": 0.4}, "end_over_start_eV": {"r²SCAN": 0.29, "PBEsol": 0.2, "RPBE": 0.17}, "substitution_energy_eV": {"r²SCAN": 5.31, "PBEsol": 4.98, "RPBE": 4.95}, "binding_to_the_vacancy_eV": {"r²SCAN": 0.86, "PBEsol": 0.89, "RPBE": 0.75}, "activation_over_the_host's_own_atom_eV": {"r²SCAN": -2.56, "PBEsol": -2.77, "RPBE": -2.5}, "barrier_of_the_host's_own_atom_eV": {"r²SCAN": 2.2, "PBEsol": 2.27, "RPBE": 2.14}, "vacancy's_formation_energy_with_no_guest_eV": {"r²SCAN": 2.17, "PBEsol": 2.62, "RPBE": 2.06}, "log10_of_the_hop's_rate_per_s": {"100 °C": {"r²SCAN": 6.1, "PBEsol": 7.6, "RPBE": 7.5, "spread": 1.5}, "400 °C": {"r²SCAN": 9.4, "PBEsol": 10.2, "RPBE": 10.1, "spread": 0.8}}, "in_r²SCAN": {"with_no_vacancy": {"distance_from_the_site_Å": 0.6, "neighbours": {"B": {"count": 5, "shortest_Å": 2.21, "mean_Å": 2.44}, "Ta": {"count": 5, "shortest_Å": 2.79, "mean_Å": 2.96}}, "charge_e": 0.46, "volume_Å³": 16.8, "moment_μB": 0.0}, "at_the_start": {"neighbours": {"B": {"count": 6, "shortest_Å": 2.17, "mean_Å": 2.39}, "Ta": {"count": 3, "shortest_Å": 2.75, "mean_Å": 2.92}}, "charge_e": 0.68, "volume_Å³": 17.3, "moment_μB": 0.0, "atoms_near": "B -0.38 -1.57 1.45; B -1.81 0.21 -1.40; B -0.58 1.49 1.74; B 1.97 0.67 -1.20; B -1.24 -0.18 2.21; B 1.22 1.81 1.39; B 2.46 0.83 0.74; Ta 0.33 -0.24 -2.72; B 0.95 2.03 -1.83; B -1.66 -1.45 -1.96; Ta -2.49 -1.55 0.47; Ta 1.41 -0.16 2.68; B -0.27 -2.55 -1.85; B 3.04 -0.69 1.14; B -1.70 2.69 1.16; B 2.45 -0.72 -2.25; B 0.85 -2.54 2.11; B 0.25 3.44 -0.92; B -3.11 1.26 -1.25"}, "at_the_top": {"neighbours": {"B": {"count": 3, "shortest_Å": 2.09, "mean_Å": 2.34}, "Ta": {"count": 4, "shortest_Å": 2.63, "mean_Å": 3.02}}, "charge_e": 0.59, "volume_Å³": 17.9, "moment_μB": 0.0, "atoms_near": "B -0.94 -0.56 1.78; B -0.79 -1.60 -1.68; B 1.49 1.71 -0.98; Ta -0.17 0.82 -2.49; B 1.87 1.80 0.90; B -2.22 1.19 -1.19; B -2.19 -0.46 -1.76; B 0.35 -1.55 2.42; B 2.55 0.34 1.39; B 2.02 0.33 -2.10; B 1.90 -1.13 1.98; B -1.72 0.84 2.37; B 2.84 -1.15 0.46; Ta 0.82 0.88 2.86; Ta -2.98 -0.52 0.70; B 0.13 -3.00 -1.04; Ta -1.24 -2.81 1.03; B 0.66 2.80 1.60; B 2.85 -1.10 -1.30; B -1.05 2.48 2.04; B 0.44 3.00 -1.57"}, "moving_most_across_the_top": "the guest", "at_the_end": {"neighbours": {"B": {"count": 5, "shortest_Å": 2.18, "mean_Å": 2.44}, "Ta": {"count": 6, "shortest_Å": 2.78, "mean_Å": 3.2}}, "charge_e": 0.69, "volume_Å³": 17.0, "moment_μB": 0.0}, "jump_Å": 1.97, "neighbours_left_behind": 5, "other_atoms_that_moved_over_1_Å": [], "band": [[0.0, 0.0], [0.2, 0.06], [0.5, 0.24], [0.8, 0.36], [1.1, 0.42], [1.5, 0.33], [1.8, 0.22], [2.0, 0.18]], "moved_with_spin": false, "rise_in_the_cell's_pressure_from_start_to_top_GPa": 0.12, "estimated_change_at_a_relaxed_volume_eV": {"barrier": 0.0}}}, {"hop": 4, "cell": 3, "between_sites_of": "Ta", "no_binding": "The guest's places with and without the vacancy are 1.2 Å apart, so the difference between two sites might count as binding.", "doubts": ["At the start, the guest lies over 1 Å from its place in the hop of the host's own atom.", "Some of these results are doubtful; see the notes after them."], "barrier_eV": {"r²SCAN": 0.51, "PBEsol": 0.55, "RPBE": 0.49}, "end_over_start_eV": {"r²SCAN": 0.52, "PBEsol": 0.56, "RPBE": 0.5}, "substitution_energy_eV": {"r²SCAN": 5.83, "PBEsol": 5.36, "RPBE": 5.39}, "barrier_of_the_host's_own_atom_eV": {"r²SCAN": 1.09, "PBEsol": 0.97, "RPBE": 1.02}, "vacancy's_formation_energy_with_no_guest_eV": {"r²SCAN": 2.67, "PBEsol": 2.96, "RPBE": 2.54}, "log10_of_the_hop's_rate_per_s": {"100 °C": {"r²SCAN": 6.0, "PBEsol": 5.5, "RPBE": 6.2, "spread": 0.7}, "400 °C": {"r²SCAN": 9.3, "PBEsol": 9.0, "RPBE": 9.4, "spread": 0.4}}, "in_r²SCAN": {"with_no_vacancy": {"distance_from_the_site_Å": 0.7, "neighbours": {"B": {"count": 8, "shortest_Å": 2.29, "mean_Å": 2.52}, "Ta": {"count": 4, "shortest_Å": 2.8, "mean_Å": 2.87}}, "charge_e": 0.5, "volume_Å³": 16.7, "moment_μB": 0.0}, "at_the_start": {"neighbours": {"B": {"count": 5, "shortest_Å": 2.4, "mean_Å": 2.48}, "Ta": {"count": 5, "shortest_Å": 2.86, "mean_Å": 3.12}}, "charge_e": 0.54, "volume_Å³": 18.2, "moment_μB": 0.0, "atoms_near": "B -0.53 0.76 2.21; B -1.53 1.48 -1.15; B 0.21 -1.79 -1.69; B -1.56 -1.63 -1.16; B 2.51 0.52 -0.15; B -2.51 0.16 -0.93; B -1.96 -0.07 1.88; Ta 1.67 0.17 -2.32; Ta 1.82 -0.62 2.13; B 1.05 1.64 2.13; B -0.37 1.94 -2.23; B 1.67 -2.40 -0.86; B 2.83 -1.24 -0.14; Ta -0.36 -3.16 0.23; Ta -1.37 -0.09 -2.93; B -2.40 -1.75 1.57; Ta -2.75 1.91 0.86; B 2.51 2.12 -1.09; B -2.45 -2.45 0.03"}, "at_the_top": {"neighbours": {"B": {"count": 4, "shortest_Å": 2.21, "mean_Å": 2.36}, "Ta": {"count": 4, "shortest_Å": 2.85, "mean_Å": 3.15}}, "charge_e": 0.67, "volume_Å³": 18.3, "moment_μB": 0.0, "atoms_near": "B -0.57 -0.50 2.08; B -1.82 0.63 -1.37; B 0.91 0.80 2.10; B 2.40 -0.34 -0.24; B -0.59 1.07 -2.40; B 0.81 2.27 1.23; Ta 1.44 -0.75 -2.34; B -2.11 -1.01 1.73; B 2.38 1.26 -1.22; B -2.72 -0.72 -1.05; Ta 1.66 -1.52 2.07; B -0.05 -2.63 -1.74; Ta -2.96 1.02 0.68; B -0.57 3.10 0.89; B -1.75 -2.49 -1.27; B 2.63 -2.09 -0.25; Ta 3.01 1.42 1.01; B 0.21 -0.13 3.52; Ta -1.57 -0.98 -3.04"}, "moving_most_across_the_top": "the guest", "at_the_end": {"neighbours": {"B": {"count": 6, "shortest_Å": 2.27, "mean_Å": 2.42}, "Ta": {"count": 4, "shortest_Å": 2.88, "mean_Å": 3.16}}, "charge_e": 0.75, "volume_Å³": 17.9, "moment_μB": 0.0}, "jump_Å": 1.17, "neighbours_left_behind": 4, "other_atoms_that_moved_over_1_Å": [], "band": [[0.0, 0.0], [0.1, 0.02], [0.2, 0.09], [0.4, 0.24], [0.5, 0.36], [0.7, 0.45], [0.9, 0.47], [1.2, 0.46]], "moved_with_spin": false, "rise_in_the_cell's_pressure_from_start_to_top_GPa": 0.35, "estimated_change_at_a_relaxed_volume_eV": {"barrier": 0.0}}, "notes_on_the_results": {"doubts": ["The end lies under 0.05 eV below the top, on the band or in the single points, so the guest may fall straight back.", "At the end, a host atom lies over 1 Å from its place in the hop of the host's own atom."]}}], "run_times": ["r²SCAN relaxations and elastic bands in our DFT code, for a hop into a vacancy, 4 runs (119 atoms): 23 to 34 s each on one H200.", "searches for lower electronic states, and single points in r²SCAN, PBEsol and RPBE, in our DFT code, 7 runs (119 to 120 atoms): 27 to 85 s each on one H200.", "a search for paths on the learned potential PET-MAD-S 1.6, 4 runs (119 atoms): 594 to 813 s each on 4 vCPUs (Intel Xeon).", "r²SCAN relaxations and elastic bands in our DFT code, for a hop into a vacancy, 4 runs (119 atoms): 19 to 40 s each on one H100.", "searches for lower electronic states, and single points in r²SCAN, PBEsol and RPBE, in our DFT code, 8 runs (119 to 120 atoms): 27 to 71 s each on one H100.", "r²SCAN relaxations in our DFT code, of a guest on the host's site, 4 runs (120 atoms): 146 to 199 s each on 8 vCPUs (AMD EPYC 9755).", "r²SCAN relaxation of an element's crystal in our DFT code, 2 runs (1 to 2 atoms): 11 to 18 s each on 8 vCPUs (AMD EPYC).", "PBEsol relaxation of an element's crystal in our DFT code, 2 runs (1 to 2 atoms): 8 to 12 s each on 8 vCPUs (AMD EPYC).", "RPBE relaxation of an element's crystal in our DFT code, 2 runs (1 to 2 atoms): 9 to 16 s each on 8 vCPUs (AMD EPYC)."]}